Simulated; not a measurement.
{"formula": "CsTeCl6", "space_group": "R-3m", "property": "relaxed structure and formation energy", "method": {"name": "r²SCAN+rVV10", "program": "dft"}, "notes": ["A learned potential took the relaxation's first steps, and DFT finished it. No distortion of lower symmetry was looked for, except any that an order of spins or orbitals brings, so the crystal may be unstable against one.", "The values with spin–orbit coupling rest on a further run, with no atom moved. All the others leave it out.", "The hull is built from a list of measured and predicted phases of these elements, in the same method. Most of those were relaxed by a learned potential and then loosely by DFT, which in a few left the potential's cell as it was.", "The states at the Fermi level are averaged over about 0.1 eV.", "The formation energy is relative to bcc Cs, trigonal Te and Cl₂ molecules.", "Our list of phases has no other structure of this formula, so none was compared."], "caution": "Some of these results are doubtful; see the notes after them.", "values": {"formation_energy_eV_per_atom": -1.128, "energy_above_hull_meV_per_atom": 57, "cohesive_energy_eV_per_atom": 2.52, "band_gap_eV": 0.0, "states_at_fermi_level_per_eV_per_atom": 0.41, "unenhanced_sommerfeld_coefficient_mJ_per_K2_per_mol_of_atoms": 0.97, "density_g_per_cm3": 3.07, "volume_Å3_per_atom": 31.94, "magnetic_order": "none", "formation_energy_with_spin_orbit_eV_per_atom": -1.121, "band_gap_with_spin_orbit_eV": 0.0, "states_at_fermi_level_with_spin_orbit_per_eV_per_atom": 0.41, "dimensions_of_bonding": 3, "is_polar": false, "nearest_neighbours_Å": {"Te–Cl": 2.45, "Cs–Cl": 3.84}, "neighbours": {"Cs": "12 Cl at 3.84 Å", "Te": "6 Cl at 2.45 Å [TeCl₆ octahedron]", "Cl": "1 Te at 2.45 Å and 2 Cs at 3.84 Å"}, "lowest_mixture_of_other_formulas": [{"formula": "Cs2TeCl6", "space_group": "Fm-3m", "share_of_atoms": 0.562, "formation_energy_eV_per_atom": -1.615, "structure_is_from": "the Materials Project"}, {"formula": "TeCl4", "space_group": "C2/c", "share_of_atoms": 0.312, "formation_energy_eV_per_atom": -0.803, "structure_is_from": "the Materials Project"}, {"formula": "Cl2", "space_group": "Cmce", "share_of_atoms": 0.125, "formation_energy_eV_per_atom": -0.207, "structure_is_from": "the Materials Project"}], "energy_above_that_mixture_meV_per_atom": 57}, "structure": {"cell": {"a": 6.864, "c": 18.792}, "sites": [["Cs", "3a", 0, 0, 0], ["Te", "3b", 0, 0, 0.5], ["Cl", "18h", 0.1687, 0.8313, 0.4254]], "relaxed_in": "r²SCAN+rVV10", "before_relaxation": {"source": "a calculated one from the Alexandria database", "space_group": "R-3m", "cell": {"a": 7.118, "c": 19.624}, "sites": [["Cs", "3a", 0, 0, 0], ["Te", "3b", 0, 0, 0.5], ["Cl", "18h", 0.1642, 0.8358, 0.4276]]}}, "notes_on_the_results": {"notes": ["The relaxed crystal is itself among the listed phases, one from Alexandria.", "Weak moments appear on a coarse mesh of k-points, but the finest leaves only a net 0.22 μB in its cell of 8 atoms, which counts as a trace.", "By the formula's charges, its Te has a partly filled s shell, so in the real crystal those ions may split into two valences and open a gap. In our tests BaBiO₃, SrBiO₃ and BiO₂ were metals with one Bi site, but had gaps in lower forms with two."], "on_the_method": {"known_error": "On compounds with a large volume per atom in our tests, it missed measured formation enthalpies by 0.06 eV per atom and volumes by 1.7% on average. Its competing phases and elements may have used any of our builds. Put on one zero, their energies agreed within 0.13 meV per atom in nine of ten, but about one magnetic run in fifty ended in another state."}}, "run_times": {"relaxation_and_ground_state": ["The learned potential PET-MAD, first guess at the structure, which DFT may not use (8 atoms): 12 s on 4 vCPUs (AMD EPYC).", "r²SCAN+rVV10 single point, 5 runs (8 atoms): from 8 s (5×5×5 k-mesh, light settings) to 13 s (7×7×7 k-mesh) on 4 vCPUs, summing to 51 s.", "r²SCAN+rVV10 single point (8 atoms, 7×7×7 k-mesh, spin-polarised): 5 s on 16 vCPUs (AMD EPYC).", "r²SCAN+rVV10 relaxation (8 atoms, 162 k-points, spin-polarised, 6 steps): 8 s on 16 vCPUs (AMD EPYC).", "r²SCAN+rVV10 single point with band energies (8 atoms, 6×6×6 k-mesh, bands at 111 k-points): 6 s on 16 vCPUs (AMD EPYC).", "r²SCAN+rVV10 single point with density of states (8 atoms, 108 k-points, 864-point k-mesh for the density of states): 6 s on 16 vCPUs (Intel Xeon).", "r²SCAN+rVV10+SOC single point with density of states (8 atoms, 108 k-points, 864-point k-mesh for the density of states): 16 s on 16 vCPUs (Intel Xeon).", "Together these used 15 vCPU-minutes."]}}